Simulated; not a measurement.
{"formula": "C20H13F3N2O2", "space_group": "P-1", "property": "relaxed structure and formation energy", "method": {"name": "r²SCAN+rVV10", "program": "dft", "known_error": "On molecular and organic crystals with hydrogen in our tests, none with a Hubbard U, it put 14 formation energies 0.1 eV per atom below their measured enthalpies, and made volumes 5% too small, on average. Its competing phases and elements may have used any of our builds. Put on one zero, their energies agreed within 0.13 meV per atom in nine of ten, but about one magnetic run in fifty ended in another state."}, "notes": ["The hull is built from a list of measured and predicted phases of these elements, in the same method. Most of those were relaxed by a learned potential and then loosely by DFT, which in a few left the potential's cell as it was.", "The formation energy leaves out zero-point energy, which matters with so much hydrogen.", "The cohesive energy is relative to free atoms, and not to free molecules.", "An organic compound can lie far above the hull and still keep, since its bonds change only over high barriers.", "The groups are judged by their atoms' distances, and leave out bonds to metals.", "A label such as C1 counts that element's sites, in the structure's order.", "The formation energy is relative to graphite, H₂ molecules, O₂ molecules, N₂ molecules and F₂ molecules.", "Our list of phases has no other structure of this formula, so none was compared.", "In a crystal of molecules, the gap in r²SCAN+rVV10 was typically 35 to 45% narrower than by G₀W₀ in our tests."], "caution": "Some of these results are doubtful; see the notes after them.", "structure": {"cell": {"a": 7.656, "b": 8.412, "c": 13.913, "alpha": 74.71, "beta": 82.96, "gamma": 66.66}, "sites": [["C", "2i", -0.0111, 0.3894, 0.3864], ["C", "2i", 0.0059, 0.3922, 0.2854], ["C", "2i", 0.053, 0.9498, 0.3393], ["C", "2i", 0.0953, 0.8476, 0.2693], ["C", "2i", 0.1508, 0.3299, 0.4425], ["C", "2i", 0.1831, 0.9134, 0.4114], ["C", "2i", 0.1852, 0.3345, 0.2405], ["C", "2i", 0.2368, 0.6756, 0.9517], ["C", "2i", 0.2395, 0.953, 0.9801], ["C", "2i", 0.2709, 0.7068, 0.2714], ["C", "2i", 0.2791, 0.1069, 0.9523], ["C", "2i", 0.2994, 0.8311, 0.9203], ["C", "2i", 0.3279, 0.2773, 0.396], ["C", "2i", 0.3606, 0.7709, 0.4139], ["C", "2i", 0.3491, 0.2786, 0.2947], ["C", "2i", 0.3846, 0.1374, 0.8662], ["C", "2i", 0.4011, 0.6679, 0.3431], ["C", "2i", 0.4085, 0.8603, 0.8332], ["C", "2i", 0.4526, 1.0122, 0.8086], ["C", "2i", 0.4646, 0.7472, 0.7596], ["H", "2i", -0.0084, 0.8767, 0.214], ["H", "2i", 0.0832, 0.9405, 0.6617], ["H", "2i", 0.1197, 0.5658, 0.7576], ["H", "2i", 0.1503, 0.5701, 0.5773], ["H", "2i", 0.1415, 0.3185, 0.522], ["H", "2i", 0.1487, 0.9948, 0.4644], ["H", "2i", 0.1618, 0.9279, 0.049], ["H", "2i", 0.1987, 0.3376, 0.1616], ["H", "2i", 0.2292, 0.2011, 0.9993], ["H", "2i", 0.3061, 0.6267, 0.217], ["H", "2i", 0.4167, 0.2565, 0.8442], ["H", "2i", 0.4629, 0.9659, 0.2582], ["H", "2i", 0.5369, 0.5576, 0.3454], ["O", "2i", 0.3644, 0.6739, 0.7453], ["O", "2i", 0.3682, 0.9274, 0.5661], ["N", "2i", 0.4887, 0.2864, 0.5221], ["N", "2i", 0.5023, 0.7945, 0.5452], ["F", "2i", 0.0786, 0.7076, 0.9037], ["F", "2i", 0.1899, 0.6453, 0.0499], ["F", "2i", 0.3676, 0.5202, 0.9372]], "relaxed_in": "r²SCAN+rVV10", "before_relaxation": {"source": "a measured one from the Crystallography Open Database", "space_group": "P-1", "cell": {"a": 7.701, "b": 8.97, "c": 14.19, "alpha": 74.23, "beta": 80.04, "gamma": 67.8}, "sites": [["C", "2i", 0.0037, 0.3743, 0.4011], ["C", "2i", 0.0243, 0.3844, 0.302], ["C", "2i", 0.0693, 0.952, 0.339], ["C", "2i", 0.1025, 0.8527, 0.2747], ["C", "2i", 0.16, 0.3177, 0.4537], ["C", "2i", 0.1956, 0.9166, 0.4071], ["C", "2i", 0.2026, 0.3393, 0.2539], ["C", "2i", 0.2335, 0.655, 0.9482], ["C", "2i", 0.2402, 0.9099, 0.9777], ["C", "2i", 0.264, 0.7155, 0.2781], ["C", "2i", 0.2812, 0.0518, 0.9513], ["C", "2i", 0.2922, 0.8014, 0.9157], ["C", "2i", 0.3363, 0.2756, 0.4049], ["C", "2i", 0.3585, 0.7777, 0.4107], ["C", "2i", 0.3612, 0.286, 0.3047], ["C", "2i", 0.3785, 0.0875, 0.8643], ["C", "2i", 0.3894, 0.6789, 0.3452], ["C", "2i", 0.3935, 0.8375, 0.826], ["C", "2i", 0.4366, 0.9793, 0.8026], ["C", "2i", 0.4501, 0.7348, 0.7515], ["H", "2i", 0.0164, 0.8778, 0.2291], ["H", "2i", 0.0399, 0.9553, 0.6634], ["H", "2i", 0.0813, 0.5784, 0.7331], ["H", "2i", 0.1161, 0.5942, 0.5668], ["H", "2i", 0.1464, 0.3081, 0.5213], ["H", "2i", 0.1719, 0.9849, 0.4503], ["H", "2i", 0.1762, 0.8854, 0.0384], ["H", "2i", 0.2158, 0.3448, 0.1868], ["H", "2i", 0.2423, 0.1241, 0.9931], ["H", "2i", 0.2875, 0.6478, 0.2346], ["H", "2i", 0.4059, 0.1844, 0.8462], ["H", "2i", 0.4934, 0.997, 0.2562], ["H", "2i", 0.4978, 0.5858, 0.3471], ["O", "2i", 0.3517, 0.6675, 0.7376], ["O", "2i", 0.3673, 0.9153, 0.5633], ["N", "2i", 0.4928, 0.2795, 0.5279], ["N", "2i", 0.4983, 0.793, 0.5392], ["F", "2i", 0.0814, 0.6745, 0.9062], ["F", "2i", 0.1876, 0.6227, 0.0446], ["F", "2i", 0.3664, 0.5157, 0.9299]]}}, "values": {"formation_energy_eV_per_atom": -0.178, "energy_above_hull_meV_per_atom": 363, "cohesive_energy_eV_per_atom": 5.24, "band_gap_eV": 2.44, "gap_is_direct": false, "least_direct_gap_eV": 2.48, "density_g_per_cm3": 1.55, "volume_Å3_per_atom": 9.92, "magnetic_order": "none", "covalent_groups_of_non_metals_per_formula_unit": {"C20H13F3N2O2": 1}, "dimensions_of_bonding": 0, "is_polar": false, "nearest_neighbours_Å": {"C–H": 1.08, "C–O": 1.22, "O–N": 1.26, "N–N": 1.28, "C–F": 1.34, "C–C": 1.38}, "neighbours": {"C1, C2, C3, C4, C5, C6, C7, C9, C10, C11, C16, C17 and C19": "1 H at 1.08 to 1.09 Å and 2 C at 1.38 to 1.41 Å (C–C–C 119 to 121°)", "C8": "3 F (1 at 1.34 and 2 at 1.35 Å) and 1 C at 1.51 Å", "C12, C15 and C18": "3 C at 1.39 to 1.51 Å", "C13 and C14": "2 C at 1.38 to 1.41 Å and 1 N at 1.39 to 1.45 Å", "C20": "1 O at 1.22 Å and 2 C at 1.49 Å", "H1, H2, H3, H4, H5, H6, H7, H8, H9, H10, H11, H12 and H13": "1 C at 1.08 to 1.09 Å", "O1": "1 C at 1.22 Å", "O2": "1 N at 1.26 Å", "N1": "1 N at 1.28 Å and 1 C at 1.39 Å (N–N–C 121°)", "N2": "1 O at 1.26 Å, 1 N at 1.28 Å (O–N–N 129°) and 1 C at 1.45 Å", "F1, F2 and F3": "1 C at 1.34 to 1.35 Å"}, "lowest_mixture_of_other_formulas": [{"formula": "C", "share_of_atoms": 0.5}, {"formula": "NH4HF2", "space_group": "Pmna", "share_of_atoms": 0.2, "formation_energy_eV_per_atom": -1.183, "structure_is_from": "the Materials Project"}, {"formula": "H2O", "space_group": "R-3", "share_of_atoms": 0.15, "formation_energy_eV_per_atom": -1.067, "structure_is_from": "the Materials Project"}, {"formula": "NH4F", "space_group": "P-43m", "share_of_atoms": 0.15, "formation_energy_eV_per_atom": -0.962, "structure_is_from": "our own calculations"}], "energy_above_that_mixture_meV_per_atom": 363}, "measured": ["Measured at an unlisted temperature: a = 7.701 Å, b = 8.970 Å, c = 14.190 Å, α = 74.23°, β = 80.04° and γ = 67.80° (Chem.Commun., 2013; COD 7109825). The relaxed volume is 8.9% smaller. In the measured cell, the relaxed fractional coordinates put the farthest atom 0.69 Å from its measured place."], "notes_on_the_results": {"notes": ["DFT reaches this structure both by itself and after a learned potential has taken the relaxation's first steps. No distortion of lower symmetry was looked for, except any that an order of spins or orbitals brings, so the crystal may be unstable against one.", "The crystal's relaxation moved far from the starting structure.", "Its volume ends 9% smaller and its cell's b ends 6% shorter than in the measured structure from which it began. The calculation leaves out thermal and zero-point expansion.", "The strongest bonds, judged by their lengths, form separate C₂₀H₁₃O₂N₂F₃ groups, and the shortest contact between those is H–H at 2.35 Å. Between atoms other than H it is F–F at 2.70 Å.", "The NH₄F in the mixture lies 11 meV per atom below a measured form, which is in space group P6_3mc (COD 2107259).", "No moments survive from a start with parallel spins.", "The band gap is indirect, from the zone-boundary point k = (0.5, 0.5, 0) to the zone-boundary point k = (0, 0.5, 0). The least direct gap lies at the zone-boundary point k = (0, 0.5, 0). Here k is in the reciprocal axes of the conventional cell."]}, "run_times": {"relaxation_and_ground_state": ["The learned potential PET-MAD, first guess at the structure, which DFT may not use (80 atoms): 64 s on 4 vCPUs (AMD EPYC).", "r²SCAN+rVV10 single point, 2 runs (80 atoms, 12 k-points, spin-polarised): 24 to 32 s each on 16 vCPUs (Intel Xeon).", "r²SCAN+rVV10 relaxation, 6 runs (80 atoms): from 12 s (12 k-points, 2 steps) to 69 s (18 k-points, 13 steps) on 16 vCPUs (Intel Xeon), summing to 4.1 min.", "r²SCAN+rVV10 single point with band energies, 3 runs (80 atoms, 18 k-points): from 35 s (bands at 30 k-points) to 42 s (bands at 66 k-points) on 16 vCPUs (Intel Xeon), summing to 1.9 min.", "Together these used 1.9 vCPU-hours."]}}